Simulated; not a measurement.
{"formula": "LiGaO2", "space_group": "Pna2_1", "property": "the electronic and static permittivities, Born charges and optical vibrations at Γ", "method": {"name": "the dielectric response, starting from the crystal as relaxed in LDA", "program": "our DFT code", "run_in": "LDA", "as_run": ["Our DFT code calculated the response to a field and the vibrations at Γ by perturbation theory in LDA, for the relaxed crystal."], "by_quantity": ["birefringence: LDA, of the electrons alone, at long wavelengths; in size", "refractive index: LDA, of the electrons alone, at long wavelengths"], "in_general": "Perturbation theory gives the electronic permittivity and, except in most magnets, the Born charges. Where it can't take the ground state's functional, another stands in. Harmonic vibrations give the ions' part. Against measurements, r²SCAN's electronic permittivity was typically 5% off (HSE06's 2%), at worst 31% high or 66% low, and the top frequency 3%. Across 120 crystals, r²SCAN's static permittivity was typically 4% off below 20, and 21% above. Our DFT code gives the electrons' response and force constants. A repeat uses VASP. Our own scripts take slopes where runs give only forces or Berry phases, impose symmetry and sum rules, find the modes, and apply Gonze and Lee's formulas."}, "notes": ["Our DFT code calculated the response to a field and the vibrations at Γ by perturbation theory in LDA, for the relaxed crystal."], "structure": {"cell": {"a": 5.331, "b": 6.256, "c": 4.939}, "sites": [["Li", "4a", 0.082, 0.1243, 0], ["Ga", "4a", 0.0842, 0.6261, -0.0035], ["O", "4a", 0.0718, 0.6152, 0.6239], ["O", "4a", 0.0888, 0.1353, 0.6083]], "relaxed_in": "LDA", "starting_structure": "a measured one from the Crystallography Open Database"}, "values": {"electronic_permittivity": 3.34, "static_permittivity": 6.8, "refractive_index": 1.827, "birefringence": 0.035, "lowest_optical_vibration_at_Γ_in_cm⁻¹": 123, "highest_vibration_at_Γ_without_the_longitudinal_shift_in_cm⁻¹": 713, "highest_vibration_at_Γ_with_the_longitudinal_shift_in_cm⁻¹": 773}, "notes_on_the_results": {"notes": ["Electronic permittivity ε∞, with the ions held: 3.38 along a, 3.25 along b and 3.38 along c, with a mean of 3.34. Well below the gap and above the vibrations, the mean gives a refractive index of 1.827, and the birefringence is 0.035.", "Born charges in e, as means over directions: Li +1.00, Ga +2.66, O1 −1.83 (principal values −2.39, −1.67 and −1.42), O2 −1.83 (principal values −2.38, −1.67 and −1.45). For a shift and a field along c they are +1.02, +2.73, −2.21 and −1.53.", "Static permittivity, with the ions free and the cell held: 6.80 along a, 6.24 along b and 7.26 along c, with a mean of 6.77. Of the 3.43 that the ions add to the mean, 0.60 comes from the vibration at 532 cm⁻¹ (kinetic energy 71% O, 16% Ga and 13% Li), 0.36 from that at 445 cm⁻¹ (66% Li and 31% O) and 0.31 from that at 300 cm⁻¹ (67% O, 21% Ga and 12% Li). The lowest vibration that adds 0.1 or more is at 297 cm⁻¹ (67% O, 23% Ga and 10% Li), and adds 0.20. The polar vibrations' mean frequency, weighted by what each adds and taken over inverse squares, is 440 cm⁻¹. That leaves out those under 297 cm⁻¹, which together add only 0.08.", "Optical vibrations at Γ, without the longitudinal shift, run from 123 to 713 cm⁻¹, and number 45. The lowest one's kinetic energy is 81% Ga and 18% O, and the highest one's 91% O. With the field that a long polar wave brings, the highest frequency in any direction is 773 cm⁻¹, and that vibration's kinetic energy is 78% O and 15% Ga."]}, "run_times": {"this_calculation": ["Our DFT code, LDA DFPT Γ-point phonons, permittivity and Born charges with their ground state (16 atoms, 72 k-points, 288-point k-mesh for the field's response in a reduced basis): 1.8 min on 16 vCPUs (Intel Xeon)."]}}